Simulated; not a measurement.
{"formula": "CuAu6Ge", "space_group": "I4/mmm", "property": "orbital make-up of the electronic states", "method": {"name": "r²SCAN, with Löwdin's projections of the states", "program": "our DFT code", "known_error": "In our tests on 61 crystals, our DFT code and VASP agreed within 0.05 eV on a centre and 1 point on a share nine times in ten, but another choice of orbitals often changes a share by 10 to 60% of itself, and typically moves a centre by 0.1 eV, or by 0.3 for an early metal's d and 0.7 for a metal's p."}, "notes": ["Our DFT code projects the states on free atoms' orbitals, made orthogonal by Löwdin's method, and our own script averages over energy, so counts and shares are approximate.", "A shell's centre is the mean energy of the middle 80% of its filled states, over all its element's atoms, and its marks are the means around their 10% and 90% points. Its count includes its share of the bonds, so a formally empty shell has one too.", "Energies are from the Fermi level, and states are counted down to −12 eV, or −17 for Ge 4s and Ge 4p. A shell may have gaps between its marks, so its centre is a mean and needn't be a level. Weight in a distant band can pull a mark far out, and the centre too.", "Densities of states are of both spins, and are converged to about 5%, except beside narrow peaks and in dips. Those at the Fermi level are averaged over about 0.1 eV, so beside a steep edge they take in its tail.", "These states are calculated without spin–orbit coupling, which would split Au 5d."], "caution": "Some of these results are doubtful; see the notes after them.", "structure": {"cell": {"a": 4.15, "c": 15.565}, "sites": [["Cu", "2a", 0, 0, 0], ["Au", "4e", 0, 0, 0.2487], ["Au", "8g", 0, 0.5, 0.1162], ["Ge", "2b", 0, 0, 0.5]], "relaxed_in": "r²SCAN", "starting_structure": "a calculated one from the Alexandria database"}, "values": {"filled_shells": {"Cu 3d": {"electrons_per_atom": 9.8, "centre_eV": -2.66, "lower_mark_eV": -4.5, "upper_mark_eV": -1.9}, "Au 5d": {"electrons_per_atom": 9.7, "centre_eV": -4.57, "lower_mark_eV": -6.5, "upper_mark_eV": -2.5}, "Ge 4s": {"electrons_per_atom": 1.7, "centre_eV": -8.59, "lower_mark_eV": -11.2, "upper_mark_eV": -1.3}, "Ge 4p": {"electrons_per_atom": 3.0, "centre_eV": -4.52, "lower_mark_eV": -7.6, "upper_mark_eV": -0.7}}, "states_at_the_fermi_level_per_eV_per_atom": 0.29, "mean_states_per_eV_per_atom_in_ranges_from_the_fermi_level": {"−1.5 to 0 eV": 0.36, "−0.3 to 0 eV": 0.26, "0 to 0.3 eV": 0.33, "0 to 1.5 eV": 0.28}, "shares_at_the_fermi_level_percent": {"Au 5d": 24, "Ge 4p": 20, "Ge 4s": 5, "Cu 3d": 4, "the rest": 47}, "states_at_the_fermi_level_per_eV_per_atom_of_its_element": {"Cu 3d": 0.092, "Au 5d": 0.09, "Ge 4s": 0.11, "Ge 4p": 0.47}}, "ground_state": {"method": "r²SCAN", "program": "our DFT code", "energy_above_hull_meV_per_atom": 77, "magnetic_order": "none"}, "notes_on_the_results": {"notes": ["Within 1.5 eV of the Fermi level the density of states, per eV and atom and averaged over about 0.1 eV, is highest (0.44) at the lower end of that range. Within 1.5 eV of the Fermi level it is lowest (0.25) at +0.75 eV.", "The rest of the states lies in shells that aren't named, such as most elements' outer s, or in no orbital, as between the atoms. At the Fermi level it is so large that the named shells are a poor description. Most metals' empty p shells aren't projected on, so their neighbours' counts and shares take in part of that weight."]}, "run_times": {"this_property": ["Our DFT code, r²SCAN single point with density of states (8 atoms, 9×9×9 k-mesh, 16×16×16 k-mesh for the density of states): 21 s on 16 vCPUs (Intel Xeon)."]}}